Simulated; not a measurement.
{"formula": "C28H32CdN2O4P2S4", "space_group": "P-1", "property": "effective masses", "method": {"name": "r²SCAN+rVV10 without spin–orbit coupling or phonons, as the bare bands' conductivity masses, averaged over each edge's carriers at 300 K", "program": "The DFT code and BoltzTraP2 26.3.1"}, "notes": ["A carrier's mass is the harmonic mean over directions.", "The distance to the next band is the least at one k-point, among the states within 0.1 eV of the edge.", "A density-of-states mass gives the effective density of states at 300 K, and can lie under the conductivity mass where a band isn't parabolic.", "Values are capped at 50 mₑ. A heavier mass is only rough, and the interpolation's noise can make it far too light.", "Coordinates of k are in the reciprocal axes of the conventional cell.", "The remaining notes are on the crystal's structure and ground state.", "The gap in r²SCAN+rVV10 is typically 20 to 30% too narrow, by our tests."], "caution": "Some of these results are doubtful; see the notes after them.", "values": {"electron_mass_mₑ": "over 50", "electron_masses_by_direction_mₑ": {"at 14° from [101]": 23, "at 2° from [10−1]": "over 50", "at 2° from the normal to the ac plane": "over 50"}, "electron_density_of_states_mass_mₑ": 13, "effective_density_of_conduction_states_at_300_K_per_cm3": 1.2e+21, "conduction_bottom_at": "Γ", "distance_to_the_next_conduction_band_eV": 0.9, "hole_mass_mₑ": 25, "hole_masses_by_direction_mₑ": {"at 13° from a": 16, "at 15° from b": 21, "at 16° from the normal to the ab plane": "over 50"}, "hole_density_of_states_mass_mₑ": 9.4, "effective_density_of_valence_states_at_300_K_per_cm3": 7.2e+20, "valence_top_at": "zone-boundary point k = (0.5, −0.5, 0)", "distance_to_the_next_valence_band_eV": 0.39}, "structure": {"cell": {"a": 7.952, "b": 9.931, "c": 10.213, "alpha": 92.29, "beta": 99.37, "gamma": 100.58}, "sites": [["N", "2i", 0.2241, 0.0077, 0.1915], ["H", "2i", 0.0087, 0.9071, 0.3776], ["H", "2i", 0.0971, 0.8211, 0.5978], ["H", "2i", 0.0613, 0.5327, 0.1739], ["H", "2i", 0.1271, 0.6097, 0.339], ["H", "2i", 0.1992, 0.2008, 0.2555], ["H", "2i", 0.2148, 0.6394, 1.0079], ["H", "2i", 0.2372, 0.6372, 0.8392], ["H", "2i", 0.2663, 0.5162, 0.2664], ["H", "2i", 0.3301, 0.5228, 0.9451], ["H", "2i", 0.2656, 0.8145, 0.1446], ["H", "2i", 0.3089, 0.536, 0.5034], ["H", "2i", 0.387, 0.2048, 0.4729], ["H", "2i", 0.3924, 0.4521, 0.7231], ["H", "2i", 0.4425, 0.2824, 0.0981], ["H", "2i", 0.4468, 0.8371, 0.9678], ["H", "2i", 0.4624, 0.8014, 0.3524], ["Cd", "1a", 0, 0, 0], ["C", "2i", 0.0084, 0.2384, 0.4743], ["C", "2i", 0.0588, 0.191, 0.5969], ["C", "2i", 0.0987, 0.3626, 0.439], ["C", "2i", 0.1314, 0.5219, 0.2724], ["C", "2i", 0.1979, 0.2671, 0.6883], ["C", "2i", 0.2604, 0.1142, 0.2822], ["C", "2i", 0.2381, 0.4395, 0.5287], ["C", "2i", 0.2855, 0.3916, 0.6531], ["C", "2i", 0.3038, 0.6266, 0.9395], ["C", "2i", 0.2974, 0.8994, 0.2198], ["C", "2i", 0.3673, 0.1155, 0.4038], ["C", "2i", 0.4065, 0.8923, 0.3385], ["C", "2i", 0.4432, 0.0019, 0.4355], ["C", "2i", 0.4692, 0.7318, 0.9708], ["P", "2i", 0.248, 0.2045, 0.8499], ["O", "2i", 0.0436, 0.3974, 0.3152], ["O", "2i", 0.4448, 0.2855, 0.8954], ["S", "2i", 0.1001, 0.2657, 0.9745], ["S", "2i", 0.2321, 0.001, 0.8344]], "relaxed_in": "r²SCAN+rVV10", "starting_structure": "a measured one from the Crystallography Open Database"}, "ground_state": {"method": "r²SCAN+rVV10", "program": "dft", "energy_above_hull_meV_per_atom": 193, "magnetic_order": "none"}, "notes_on_the_results": {"notes": ["Electrons, whose edge lies at Γ: 23.3 mₑ at 14° from [101], 97 at 2° from [10−1] and 1400 at 2° from the normal to the ac plane, with a harmonic mean of 56. Their density-of-states mass, with all bands and valleys, is 12.9 mₑ. At the edge's own wavevector, the next band lies 1.11 eV higher. Among the states within 0.1 eV of the edge, that vertical distance falls to about 0.90 eV.", "Holes, whose edge lies at the zone-boundary point k = (0.5, −0.5, 0): 16.5 mₑ at 13° from a, 21.3 at 15° from b and 94 at 16° from the normal to the ab plane, with a harmonic mean of 25.4. Their density-of-states mass, with all bands and valleys, is 9.38 mₑ. At the edge's own wavevector, the next band lies 0.46 eV lower. Among the states within 0.1 eV of the edge, that vertical distance falls to about 0.39 eV."], "on_the_method": {"known_error": "We have no test on bands as narrow as its electrons' and holes', whose masses depend strongly on the functional, and whose real carriers often hop as small polarons."}}, "run_times": {"this_property": ["r²SCAN+rVV10 single point with band energies, 4 runs (73 atoms, 12 k-points): from 26 s (bands at 37 k-points) to 2.1 min (bands at 320 k-points) on 16 vCPUs (AMD EPYC), summing to 4.8 min.", "BoltzTraP2, band interpolation and Boltzmann transport (73 atoms, 4 bands, 57 irreducible k-points): 2 s on 4 vCPUs (AMD EPYC).", "Together these used 78 vCPU-minutes."]}}